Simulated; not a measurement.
{"formula": "TlPdF3", "space_group": "Pm-3m", "property": "lattice thermal conductivity", "of": {"temperature_K": 600}, "method": {"name": "the phonons' Boltzmann equation with three-phonon, four-phonon and isotope scattering but none by spins, and wave-like tunnelling between branches, on forces from r²SCAN", "program": "The DFT code, phono3py 4.13 and FourPhonon 1.3, with our own scripts for the force constants", "known_error": "In our tests near 300 K, some in PBEsol, crystals that were too anharmonic for this method or had imaginary modes came out at 0.3 to 4 times the measured value."}, "notes": ["The crystal is taken as perfectly ordered, and any mixing of its elements on one kind of site, as in a solid solution, would usually lower the conductivity, and greatly if their masses differ widely.", "The forces are those of the antiferromagnetic state that was calculated, at 0 K. Heat that the spins carry is left out, and so is their scattering of phonons. That scattering would lower the lattice's part, above all where the spins are disordered. In our test at 300 K, MnF₂, MnO and MnTe, and NiO and Fe₂O₃ with a U, came out at 0.7 to 1.4 times their measured conductivities, but Cr₂O₃ at 3.4 times.", "Wavevectors q are in the reciprocal axes of the conventional cell.", "The vibrations are calculated without spin–orbit coupling, which can shift them with such heavy atoms.", "The remaining notes are on the crystal's structure and ground state.", "r²SCAN can choose the wrong magnetic order, or give one to a crystal that really has none."], "caution": "Some of these results are doubtful; see the notes after them.", "values": {"conductivity_W_per_m_K": null}, "structure": {"cell": {"a": 4.3}, "sites": [["Tl", "1a", 0, 0, 0], ["Pd", "1b", 0.5, 0.5, 0.5], ["F", "3c", 0, 0.5, 0.5]], "relaxed_in": "r²SCAN", "starting_structure": "a calculated one from the Materials Project"}, "ground_state": {"method": "r²SCAN", "program": "dft", "energy_above_hull_meV_per_atom": 0, "magnetic_order": "antiferromagnetic"}, "notes_on_the_results": {"notes": ["The conductivity isn't settled, since in displacements as large as thermal motion's at 600 K the cubic forces are 34.0% of the harmonic ones, and we trust force constants of the lattice at rest only up to 30%. The fitted force constants give no imaginary phonon.", "Its phonons' widths are on average 47.9% of their frequencies, counting none as over 100%, where we trust this perturbation theory only up to 8%. Without four-phonon scattering, whose calculated rates are unsure once they are so high, the mean width would be 11.9%. The solution itself came to 0.56 W/(m K), as a mean over directions. That and the figures below may be far off, and count as no values. In our tests, crystals that were too anharmonic mostly came out at 0.4 to 0.9 times their measured conductivities, but CuI at 4 times. The force constants were fitted to the forces in 46 randomly displaced supercells, with Born charges found by perturbation theory with PBEsol+U, on the crystal as relaxed in that, with a U of 3.5 eV on Pd.", "The heat capacity is 2.55 MJ/(m³ K). In displacements as large as classical thermal motion's, the cubic forces are 34% of the harmonic ones. The strongest bonds set that figure, which says little of a loosely held atom. Over all the modes, most of which carry little heat, the phonons' widths are on average 47.9% of their frequencies, and would be 11.9% without four-phonon scattering. Four-phonon collisions make 59% of the scattering of those that carry the heat.", "Half of the heat is carried by phonons below 128 cm⁻¹, and nine tenths below 248, in a spectrum that reaches 471 and whose widest gap runs from 256 to 369. Half is carried by free paths of over 0.29 nm, in modes that hold 9.8% of the heat capacity. Half is carried by phonons that are faster than 2.0 km/s, and half by those that live longer than 0.14 ps. These medians follow whichever modes still carry the heat, so more scattering can raise them.", "By frequency, in steps of 50 cm⁻¹ from zero, the shares of the heat are 20, 21, 15, 24, 10, 0, 0, 3 and 6%, with 1% above 450. By branch, counted from the lowest at each wavevector, the first 6 carry 6, 5, 10, 8, 8 and 8%, and the other 9 together 54%.", "These are the 8 modes with the largest shares of the heat on this mesh of 2,197 wavevectors, each with its number of equivalent wavevectors, its frequency, speed and lifetime, and their joint share: branch 3 at q = (1/13, 0, 0), ×6, 25 cm⁻¹, 3.6 km/s, 2.9 ps, 4.1%; branch 3 at q = (1/13, 1/13, 0), ×12, 30 cm⁻¹, 2.9 km/s, 1.8 ps, 2.9%; branch 10 at q = (6/13, 5/13, 4/13), ×48, 175 cm⁻¹, 3.6 km/s, 0.28 ps, 2.0%; branch 1 at q = (1/13, 0, 0), ×6, 8 cm⁻¹, 1.3 km/s, 7.5 ps, 1.4%; branch 2 at q = (1/13, 0, 0), ×6, 8 cm⁻¹, 1.3 km/s, 7.5 ps, 1.4%; branch 1 at q = (1/13, 1/13, 0), ×12, 11 cm⁻¹, 1.3 km/s, 4.5 ps, 1.4%; branch 10 at q = (6/13, 6/13, 4/13), ×24, 174 cm⁻¹, 3.7 km/s, 0.30 ps, 1.1%; branch 11 at q = (6/13, 4/13, 3/13), ×48, 181 cm⁻¹, 3.0 km/s, 0.23 ps, 1.1%. The modes nearest Γ also stand for the longer waves that the mesh misses, so their shares, and those of the lowest frequencies, depend on the mesh. The four-phonon rates are sampled at random, so the lifetime and share of a mode that is scattered mostly that way can be far off.", "It would be 95% higher without four-phonon scattering, the same with one isotope of each element, and 1% lower by relaxation times, which treat every collision as resisting the flow. Tunnelling between modes gives 57% of it, or 0.32 W/(m K), which is left out of the shares of the heat above. Our own correction for the longest sound waves, which phono3py's mesh samples poorly, gives 2% of the conductivity. In grains of 100 nm, whose walls scatter every phonon, it is 0.55 W/(m K), or 98% as much. That includes 0.32 W/(m K) of tunnelling, which was calculated again with the walls' scattering added to the modes' widths. Of the heat in those grains, tunnelling aside, half is carried below 132 cm⁻¹ and nine tenths below 369, and the lowest three branches carry 20%. Tunnelling isn't calculated again for the mean values without four-phonon scattering and with one isotope of each element, but is held at 0.32 W/(m K).", "By the fitted force constants, the lowest optical mode at Γ is 43 cm⁻¹, with 44% of its kinetic energy on Tl, 32% on Pd and 24% on F; and the lowest mode of the waves that double the cell, at M, is 26 cm⁻¹, with 100% of its kinetic energy on Tl. Under 40 cm⁻¹ the fit can be off by tens of cm⁻¹, and can hide a weak instability. A mode can be low because its atoms are heavy, so these shares needn't show which atom is held most loosely.", "At 600 K its phonons are strongly damped. Heat then also shifts their frequencies, which is left out, and can change the value by a third or more.", "A separate calculation of its harmonic spectrum, by frozen waves, found no imaginary mode at its own wavevectors.", "The remaining notes are on the crystal's structure and ground state.", "Without a U, the gap in r²SCAN of a compound with moments on an open d shell can be several times too narrow."]}, "run_times": {"this_property": ["Drawing of randomly displaced supercells: 1 s on 4 vCPUs (AMD EPYC).", "r²SCAN single point, 50 runs (spin-polarised): from 8 s (30 atoms, 12 k-points) to 41 s (50 atoms, 16 k-points) on 16 vCPUs, summing to 17 min.", "PBEsol+U single point (10 atoms, 4×4×4 k-mesh, spin-polarised): 5 s on 4 vCPUs (Intel Xeon).", "PBEsol+U relaxation, 2 runs (10 atoms, spin-polarised): 10 s (6×6×6 k-mesh, 2 steps) and 11 s (4×4×4 k-mesh, 5 steps) on 4 vCPUs (Intel Xeon).", "PBEsol+U single point with band energies, 3 runs (10 atoms, 6×6×6 k-mesh, spin-polarised): from 8 s (bands at 6 k-points) to 21 s (bands at 32 k-points) on 4 vCPUs (Intel Xeon), summing to 41 s.", "PBEsol+U DFPT permittivity and Born charges with their ground state (10 atoms, 5×5×5 k-mesh, further k-points of its own for the field's response, spin-polarised): 18 s on 16 vCPUs (Intel Xeon).", "phono3py and FourPhonon, phonon Boltzmann transport with three-phonon scattering and randomly sampled four-phonon processes, after a fit of force constants to given forces (5 atoms, 2,197 three-phonon q-points): 79 s on 16 vCPUs (AMD EPYC).", "Together these used 5.1 vCPU-hours."]}}